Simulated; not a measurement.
{"property": "core-level binding energies and their shifts (XPS)", "surface": "hydroxylated monoclinic HfO₂(-111), with 2.3 terminal OH and 2.3 bridging OH per nm²", "species": "Si2Cl6 (hexachlorodisilane), after a reaction on the surface. It is split into Cl5Si2 (bonded to the surface's Hf and O) and Cl (bonded to the surface's Hf). Within the adsorbate 1 Si–Cl bond opened. Within the slab 1 O–H bond opened and 1 O–H bond formed.", "structure_from": "r²SCAN+rVV10 in our DFT code relaxed it, after a search with a learned potential. That search was for the whole adsorbate and met this product on the way, so other products may lie lower, and the barrier to it wasn't calculated. In that functional it lies at -2.89 eV from the clean slab and the free adsorbate.", "series": ["Core levels of the products of the adsorption of Si2Cl6 on hydroxylated crystalline oxides, changing the oxide", "Core levels of the products of the adsorption of Si2Cl6 on hydroxylated HfO₂, changing its form and face", "Core levels of the products of the adsorption of Si2Cl6 on the metals, nitrides and oxides that meet in selective deposition, changing the surface", "Core levels of the products of the adsorption of Si2Cl6 on monoclinic HfO₂(-111), changing how the surface is ended"], "slab": "The slab was cut from the bulk crystal, with 3 trilayers, of which the lowest is held. Water was split on it, at places that were sought with the learned potential PET-MAD and ranked in r²SCAN+rVV10. Its back has the same ending, which is held too. Here its cell has 12 H, 78 O, 36 Hf, 2 Si and 6 Cl in all, on 1.31 nm², which makes 0.76 of the added species per nm². A terminal OH can lean over to bridge two Hf at almost no change of energy, so an adsorbate can move it. On the like face of ZrO₂ every OH is bridging.", "definition": "A binding energy is the energy that takes one electron out of that atom's core shell, with the other electrons relaxed and the nuclei held, as in the main line of an X-ray photoelectron spectrum (XPS). It counts from the clean face's vacuum level, with the substrate's own lines held where they are on the clean face, as spectra are aligned in practice. A measured spectrum counts from the sample's Fermi level, and so lies several eV lower, so it's the distances between the lines here, the substrate's included, that compare with one. A shift is this line less the other, so that a positive one is a higher binding energy. Its initial-state part is the change in the depth of the shell's Kohn–Sham level without a hole, and its final-state part is the rest, which is negative where the hole is better screened. Satellites, multiplets and vibrations are left out.", "method": "Plane-wave PAW DFT in VASP 6.6.1, in r²SCAN, HSE06 and PBEsol, all on that one structure, with a cutoff of 450 eV, real-space projectors, Gaussian smearing of 0.05 eV, the Γ point, and the Coulomb kernel cut off across the vacuum. The PAW files are H, O, Hf_sv_GW, Si_GW and Cl_GW. Each energy is the difference of two self-consistent total energies, with and without the hole (ΔSCF). The hole is spherical and has no spin, and the rest of the core is frozen. The runs have no spin. The electron leaves the slab. Our own classical correction turns the thin slab, with a hole in every cell, into a thick solid with one hole. It treats the hole as a charge in a layered dielectric (after Komsa and Pasquarello, Phys. Rev. Lett. 110, 095505, 2013), whose permittivity is the slab's own answer to a field in r²SCAN. With a hole the bands' fillings are held, with few or no empty bands, so VASP's warnings of too few bands and of their order are expected. The energy is minimised until a step gains under 3 meV, or for at most 16 steps (twice, if those still gain over 30), in PBEsol from the ground state's orbitals, and then in each other functional from the last one's. That aims at the state which grows out of the ground state, though where the hole pulls an empty level down, electrons can drift into it. Charges are Bader's, from critic2, and count the hole's own. They're only a rough guide to a shift, since a hole makes its atom's basin swell, and the border between two atoms of one element moves easily. So a species' gain of Bader electrons overstates what the hole draws from the slab, most of all where its atom is bonded to the surface. A bond here is a distance within about 0.4 Å of the sum of two covalent radii.", "scale": "The calculation gives only differences, so each functional is made to match one measured line of each element, which no shift depends on: Si 2p3/2 at 107.1 eV in SiH4 gas (our estimate from the 107.3 eV that Ozaki et al., 2016 give for Si 2p, which we take for the doublet's centre); Cl 2p3/2 at 207.39 eV in HCl gas (as given by Beach, 1985); Hf 4f7/2 at 14.2 eV from the Fermi level in hafnium (as given by the X-Ray Data Booklet), with HSE06 made to match r²SCAN on HfCl4 gas instead; O 1s at 539.9 eV in H2O gas (as given by Ozaki et al., 2016). ", "known_errors": "Our lab check was on OH, water and small molecules on oxides, half of them on TiO₂. r²SCAN missed 14 measured shifts between two lines of one element in one sample by 0.30 eV on average, or 11% of their mean size (HSE06 by 0.31 eV and PBEsol by 0.29 eV), and by 1.1 at most, and had the right sign in 14 of the 14 of 0.2 eV or more. It missed 4 distances between lines of unlike elements by 0.34 eV on average, or 0.16% (HSE06 by 0.26 eV and PBEsol by 0.53 eV), and by 0.5 at most. That met our own marks. It had no case like this one, with such a species on this sort of substrate, so these values' errors may be larger. A transition metal's own line in a compound is less sure: r²SCAN missed 6 measured shifts of Ti, Cr, Fe and Co between gases by 0.45 eV on average, or 18% (HSE06 by 0.30 eV). The scale of Hf is set in a metallic crystal, and carries over to other materials less well. On such scales r²SCAN's binding energies of gases were off from measurements by -0.1 to +0.1 eV for Sn, -1.2 to -0.3 eV for Ti, -1.1 to -0.3 eV for Cr, +0.3 to +0.4 eV for Fe and +0.2 to +0.9 eV for Co (at most 0.3%), and no other element was tested. A distance between such a line and another element's has that error too, and shifts between like compounds should be surer. On the molecules by which we chose the PAW files, r²SCAN's shifts differed on average from those of all-electron PySCF, whose whole core relaxes, by 0.18 eV for Si (7%; 6 molecules; 0.11 eV in the final-state part alone), 0.09 eV for Cl (3%; 7 molecules; 0.03 eV in the final-state part alone), 0.04 eV for Hf (2%; 3 molecules; 0.25 eV in the final-state part alone) and 0.03 eV for O (2%; 8 molecules; 0.05 eV in the final-state part alone). In tests on a few insulators and semiconductors, a line moved by 0.03 eV on average and 0.16 at most with the holes twice as far apart, at the same coverage (21 holes, in PBEsol); by 0.03 eV on average and 0.10 at most with a thicker slab (9 holes, in PBEsol); by 0.01 eV on average and 0.08 at most with a finer k-mesh (15 holes, in PBEsol); by 0.03 eV on average and 0.13 at most with a cutoff of 600 eV and exact projectors (9 holes, in r²SCAN). Between our thin slabs of one compound, the distance of the substrate's own lines from each other varies by up to about 0.4 eV (0.7 in SrTiO₃). No shift of a surface species from a free molecule was checked against measurements, and such a one also has the error of the face's vacuum level. The lines are for this coverage, and include the field of the species in the other cells. In three PBEsol tests outside metals, a quarter of the coverage moved a line by 0.14 to 0.37 eV, or 14 to 27% of the species' change to the vacuum level. A line also depends on its structure: bonds 0.02 Å shorter moved one molecule's Hf 4f by 0.22 eV.", "substrate": {"about": "Its own lines are of a hole on one atom near the clean slab's middle, which is only 5 Å under its outermost atoms, moved by their initial-state shifts to the mean of that element's atoms there.", "binding_energy_eV": {"Hf 4f7/2": {"r²SCAN": 21.33, "HSE06": 21.31, "PBEsol": 20.97}, "O 1s": {"r²SCAN": 535.2, "HSE06": 535.2, "PBEsol": 535.35}}, "standard_deviation_of_those_atoms'_levels_in_r²SCAN_eV": {"Hf": 0.05, "O": 0.21}, "electronic_permittivity_in_the_slab's_middle_in_r²SCAN": 4.4, "change_of_the_vacuum_level_from_the_clean_face's_in_r²SCAN_eV": 0.8}, "lines": [{"line": "Si 2p3/2", "atom": "Si1", "which_is": "Si in Cl5Si2, bonded to 3 Cl and Si, and to O of the surface", "atoms_like_it_with_itself": 1, "bond_lengths_ang": {"Cl": [2.15, 2.16, 2.17], "Si": [2.33], "surface O": [1.79]}, "height_over_the_clean_face's_outermost_heavy_atom_ang": 0.9, "binding_energy_eV": {"r²SCAN": 107.56, "HSE06": 107.71, "PBEsol": 107.4}, "shifts": [{"from": "free Si2Cl6's Si bonded to 3 Cl and Si", "eV": {"r²SCAN": -1.63, "HSE06": -1.59, "PBEsol": -1.65}, "initial-state_part_in_r²SCAN_eV": -0.43, "final-state_part_in_r²SCAN_eV": -1.2}], "in_r²SCAN": {"bader_charge_without_and_with_the_hole_e": [2.27, 1.39], "species'_gain_of_bader_electrons_with_the_hole": 0.32, "correction_for_the_hole's_images_already_included_eV": 2.7}}, {"line": "Cl 2p3/2", "atom": "Cl2", "which_is": "Cl, bonded to Hf of the surface", "atoms_like_it_with_itself": 1, "bond_lengths_ang": {"surface Hf": [2.48]}, "hydrogen_bonds": ["accepted from O, 2.44 Å from the H"], "height_over_the_clean_face's_outermost_heavy_atom_ang": 0.7, "binding_energy_eV": {"r²SCAN": 202.72, "HSE06": 202.7, "PBEsol": 202.81}, "shifts": [{"from": "free Si2Cl6's Cl bonded to Si", "eV": {"r²SCAN": -3.73, "HSE06": -3.76, "PBEsol": -3.61}, "initial-state_part_in_r²SCAN_eV": -2.34, "final-state_part_in_r²SCAN_eV": -1.39}], "in_r²SCAN": {"bader_charge_without_and_with_the_hole_e": [-0.69, 0.04], "species'_gain_of_bader_electrons_with_the_hole": 0.23, "correction_for_the_hole's_images_already_included_eV": 2.58}}, {"line": "Si 2p3/2", "atom": "Si3", "which_is": "Si in Cl5Si2, bonded to 2 Cl and Si, and to O of the surface", "atoms_like_it_with_itself": 1, "bond_lengths_ang": {"Cl": [2.04, 2.07], "Si": [2.33], "surface O": [1.62]}, "height_over_the_clean_face's_outermost_heavy_atom_ang": 1.0, "binding_energy_eV": {"r²SCAN": 107.12, "HSE06": 107.23, "PBEsol": 107.01}, "shifts": [{"from": "free Si2Cl6's Si bonded to 3 Cl and Si", "eV": {"r²SCAN": -2.06, "HSE06": -2.06, "PBEsol": -2.04}, "initial-state_part_in_r²SCAN_eV": -1.05, "final-state_part_in_r²SCAN_eV": -1.01}], "in_r²SCAN": {"bader_charge_without_and_with_the_hole_e": [2.22, 1.64], "species'_gain_of_bader_electrons_with_the_hole": 0.31, "correction_for_the_hole's_images_already_included_eV": 2.71}}, {"line": "Cl 2p3/2", "atom": "Cl4", "which_is": "Cl in Cl5Si2, bonded to Si, and to Hf of the surface", "atoms_like_it_with_itself": 2, "bond_lengths_ang": {"Si": [2.16], "surface Hf": [2.73]}, "height_over_the_clean_face's_outermost_heavy_atom_ang": 0.9, "binding_energy_eV": {"r²SCAN": 204.83, "HSE06": 204.85, "PBEsol": 204.8}, "shifts": [{"from": "free Si2Cl6's Cl bonded to Si", "eV": {"r²SCAN": -1.63, "HSE06": -1.61, "PBEsol": -1.62}, "initial-state_part_in_r²SCAN_eV": -0.26, "final-state_part_in_r²SCAN_eV": -1.37}], "in_r²SCAN": {"bader_charge_without_and_with_the_hole_e": [-0.72, -0.01], "species'_gain_of_bader_electrons_with_the_hole": 0.18, "range_of_the_like_atoms'_initial-state_shifts_from_this_one_eV": [0.0, 0.08], "correction_for_the_hole's_images_already_included_eV": 2.66}}, {"line": "Cl 2p3/2", "atom": "Cl5", "which_is": "Cl in Cl5Si2, bonded to Si", "atoms_like_it_with_itself": 1, "bond_lengths_ang": {"Si": [2.17]}, "height_over_the_clean_face's_outermost_heavy_atom_ang": 3.1, "binding_energy_eV": {"r²SCAN": 203.32, "HSE06": 203.31, "PBEsol": 203.37}, "shifts": [{"from": "free Si2Cl6's Cl bonded to Si", "eV": {"r²SCAN": -3.14, "HSE06": -3.15, "PBEsol": -3.05}, "initial-state_part_in_r²SCAN_eV": -1.93, "final-state_part_in_r²SCAN_eV": -1.21}], "in_r²SCAN": {"bader_charge_without_and_with_the_hole_e": [-0.74, 0.01], "species'_gain_of_bader_electrons_with_the_hole": 0.18, "correction_for_the_hole's_images_already_included_eV": 2.89}}, {"line": "Cl 2p3/2", "atom": "Cl6", "which_is": "Cl in Cl5Si2, bonded to Si", "atoms_like_it_with_itself": 2, "bond_lengths_ang": {"Si": [2.04]}, "height_over_the_clean_face's_outermost_heavy_atom_ang": 1.7, "binding_energy_eV": {"r²SCAN": 204.61, "HSE06": 204.6, "PBEsol": 204.58}, "shifts": [{"from": "free Si2Cl6's Cl bonded to Si", "eV": {"r²SCAN": -1.84, "HSE06": -1.86, "PBEsol": -1.85}, "initial-state_part_in_r²SCAN_eV": -0.76, "final-state_part_in_r²SCAN_eV": -1.08}], "in_r²SCAN": {"bader_charge_without_and_with_the_hole_e": [-0.73, 0.01], "species'_gain_of_bader_electrons_with_the_hole": 0.16, "range_of_the_like_atoms'_initial-state_shifts_from_this_one_eV": [0.0, 0.24], "correction_for_the_hole's_images_already_included_eV": 2.76}}, {"line": "Hf 4f7/2", "atom": "Hf7", "which_is": "surface Hf bonded to 6 O, and to Cl of the species", "atoms_like_it_with_itself": 3, "bond_lengths_ang": {"O": [2.0, 2.04, 2.12, 2.13, 2.13, 2.51], "species Cl": [2.67]}, "height_over_the_clean_face's_outermost_heavy_atom_ang": -1.6, "binding_energy_eV": {"r²SCAN": 21.52, "HSE06": 21.54, "PBEsol": 21.13}, "shifts": [{"from": "the substrate's own line", "eV": {"r²SCAN": 0.19, "HSE06": 0.23, "PBEsol": 0.16}, "initial-state_part_in_r²SCAN_eV": 0.14, "final-state_part_in_r²SCAN_eV": 0.05}], "in_r²SCAN": {"bader_charge_without_and_with_the_hole_e": [2.64, 2.77], "range_of_the_like_atoms'_initial-state_shifts_from_this_one_eV": [-0.08, 0.12], "correction_for_the_hole's_images_already_included_eV": 2.42}}, {"line": "O 1s", "atom": "O8", "which_is": "surface O bonded to 3 Hf, and to Si of the species", "atoms_like_it_with_itself": 1, "bond_lengths_ang": {"Hf": [2.21, 2.31, 2.51], "species Si": [1.79]}, "height_over_the_clean_face's_outermost_heavy_atom_ang": -0.9, "binding_energy_eV": {"r²SCAN": 535.97, "HSE06": 535.98, "PBEsol": 536.06}, "shifts": [{"from": "the substrate's own line", "eV": {"r²SCAN": 0.76, "HSE06": 0.78, "PBEsol": 0.71}, "initial-state_part_in_r²SCAN_eV": 0.66, "final-state_part_in_r²SCAN_eV": 0.1}], "in_r²SCAN": {"bader_charge_without_and_with_the_hole_e": [-1.49, -0.91], "correction_for_the_hole's_images_already_included_eV": 2.52}}, {"line": "O 1s", "atom": "O9", "which_is": "surface O bonded to 2 H and Hf", "atoms_like_it_with_itself": 1, "bond_lengths_ang": {"H": [0.97, 0.97], "Hf": [2.24]}, "hydrogen_bonds": ["donated to Cl, 2.18 Å from the H"], "height_over_the_clean_face's_outermost_heavy_atom_ang": 0.2, "binding_energy_eV": {"r²SCAN": 539.14, "HSE06": 539.16, "PBEsol": 538.97}, "shifts": [{"from": "the substrate's own line", "eV": {"r²SCAN": 3.94, "HSE06": 3.96, "PBEsol": 3.63}, "initial-state_part_in_r²SCAN_eV": 2.13, "final-state_part_in_r²SCAN_eV": 1.81}], "in_r²SCAN": {"bader_charge_without_and_with_the_hole_e": [-1.34, -0.88], "correction_for_the_hole's_images_already_included_eV": 2.59}}, {"line": "O 1s", "atom": "O10", "which_is": "surface O bonded to 2 Hf, and to Si of the species", "atoms_like_it_with_itself": 1, "bond_lengths_ang": {"Hf": [2.18, 2.21], "species Si": [1.62]}, "height_over_the_clean_face's_outermost_heavy_atom_ang": -0.5, "binding_energy_eV": {"r²SCAN": 536.28, "HSE06": 536.26, "PBEsol": 536.33}, "shifts": [{"from": "the substrate's own line", "eV": {"r²SCAN": 1.07, "HSE06": 1.07, "PBEsol": 0.99}, "initial-state_part_in_r²SCAN_eV": 0.58, "final-state_part_in_r²SCAN_eV": 0.49}], "in_r²SCAN": {"bader_charge_without_and_with_the_hole_e": [-1.5, -0.89], "correction_for_the_hole's_images_already_included_eV": 2.56}}], "agreement_of_the_functionals": {"shifts_whose_sign_they_agree_on": 10, "shifts_whose_sign_they_disagree_on": 0, "their_mean_span": "0.09 eV, or 5% of the shifts' mean size"}, "clean_face's_top_atoms'_binding_energies_in_r²SCAN_eV": ["O bonded to H and Hf, 0.0 Å deep: 535.96", "Hf bonded to 7 O, 1.9 Å deep: 21.28", "Hf bonded to 7 O, 2.2 Å deep: 21.59", "O bonded to H and 2 Hf, 0.6 Å deep: 536.22", "O bonded to 3 Hf, 1.3 Å deep: 534.75", "O bonded to 3 Hf, 1.2 Å deep: 535.15", "Hf bonded to 6 O, 1.9 Å deep: 21.52", "O bonded to 4 Hf, 2.8 Å deep: 535.51", "O bonded to 3 Hf, 2.0 Å deep: 534.75", "O bonded to 3 Hf, 1.7 Å deep: 535.11", "O bonded to 3 Hf, 3.2 Å deep: 535.19"], "structure": {"about": "In Å, with z along the outward normal. The atoms with lines are numbered, and the rest of the species and the slab's nearest atoms follow.", "cell_ang": [[11.87, 0.0, 0.0], [-4.945, 11.033, 0.0], [0.0, 0.0, 24.0]], "atoms": ["Si1 0.00 0.00 0.00", "Cl2 -5.58 1.61 -0.26", "Si3 -2.28 0.46 0.04", "Cl4 1.57 1.48 -0.08", "Cl5 0.08 0.03 2.17", "Cl6 -3.33 -1.15 0.72", "Hf7 1.31 -2.07 -2.57", "O8 0.04 -0.05 -1.79", "O9 3.90 -7.29 -0.74", "O10 -2.69 0.83 -1.49", "Cl -2.65 2.06 1.30", "Cl 0.67 -2.04 0.03", "H 3.20 -7.60 -0.14", "H 4.75 -7.60 -0.40", "O 2.25 -2.96 -4.09", "O 2.42 -0.38 -2.85", "O 3.05 -2.83 -1.62", "O -0.48 -1.84 -3.69", "O 0.33 -3.95 -2.35", "Hf -1.67 -0.08 -3.20", "Hf -4.45 1.75 -2.46", "Hf 3.87 -7.17 -2.98", "Hf 1.45 1.48 -2.80", "H 4.93 -0.42 -0.35", "O 5.88 -7.51 -2.33", "O -3.33 0.83 -4.04", "H 3.55 -2.08 -1.18", "O 4.31 -9.18 -3.54", "O 1.92 -7.75 -2.67", "O -2.83 -1.69 -2.71", "O -5.42 3.68 -2.23", "H -1.32 -4.10 -0.35", "O -5.28 -0.28 -2.49", "O 2.81 -5.37 -2.74", "O 4.24 -0.61 -1.00", "Hf 4.04 -3.77 -3.21"]}, "run_times": ["the ground state of a slab in VASP, in PBEsol and then r²SCAN and then HSE06, with its answer to a field (134 atoms): 4,314 s on 16 vCPUs (AMD EPYC).", "a core hole of a slab in VASP, in PBEsol and then r²SCAN and then HSE06, 10 runs (134 atoms): 1,668 to 3,444 s each on 16 vCPUs (AMD EPYC, Intel Xeon)."]}